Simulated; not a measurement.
{"formula": "LiPbMoF6", "space_group": "P-31c", "property": "magnetic ground state among collinear orders", "method": {"name": "r²SCAN+U (U = 2.7 eV on Mo)", "program": "dft", "known_error": "On oxides and halides with a U in our tests, it told rightly whether a magnet has a net moment or is an antiferromagnet in 158 of 184, missed measured ordered moments by 0.3 μB on average, and gave an order to 10 of 11 that really have none. Its competing phases and elements may have used any of our builds. Put on one zero, their energies agreed within 0.13 meV per atom in nine of ten, but about one magnetic run in fifty ended in another state."}, "notes": ["The moments are spins alone, and a site's is that within a sphere whose radius is about 0.4 of its atom's shortest bond. That holds only a third to three quarters of a 4d or 5d ion's spin.", "The values with spin–orbit coupling rest on a further run, with no atom moved and the spins started along c. All the others leave it out.", "The gap in r²SCAN+U may be too narrow, but a U on Mo or W can also open a gap in a crystal that is really a metal."], "caution": "Some of these results are doubtful; see the notes after them.", "structure": {"cell": {"a": 5.371, "c": 10.602}, "sites": [["Li", "2c", "1/3", "2/3", 0.25], ["Pb", "2b", 0, 0, 0], ["Mo", "2d", "2/3", "1/3", 0.25], ["F", "12i", 0.0034, 0.3615, 0.1446]], "relaxed_in": "r²SCAN+U (U = 2.7 eV on Mo)", "starting_structure": "a calculated one from the Alexandria database"}, "values": {"magnetic_order": "ferromagnetic", "kind_of_order_is_decided_in_this_method": false, "net_moment_μB_per_formula_unit": 3.0, "magnetisation_T": 0.26, "site_moments_μB": {"Mo": 1.75}, "with_spin_orbit": {"sizes_of_spin_moments_μB": {"Mo": 1.75}, "net_spin_moment_μB_per_formula_unit": 3.0}, "without_it_on_the_same_k_points": {"sizes_of_spin_moments_μB": {"Mo": 1.75}, "net_spin_moment_μB_per_formula_unit": 3.0}, "list_of_orders": [{"order": "parallel spins", "energy_meV_per_magnetic_atom": 0}, {"order": "spins opposed in 2/3 of the Mo–Mo pairs at 5.37 Å and 2/3 at 6.14 Å", "energy_meV_per_magnetic_atom": 0.1}, {"order": "spins opposed in none of the Mo–Mo pairs at 5.37 Å and half at 6.14 Å", "energy_meV_per_magnetic_atom": 0.1}, {"order": "spins opposed in 2/3 of the Mo–Mo pairs at 5.37 Å and half at 6.14 Å", "energy_meV_per_magnetic_atom": 0.1}]}, "ground_state": {"method": "r²SCAN+U", "program": "dft", "energy_above_hull_meV_per_atom": 1}, "notes_on_the_results": {"notes": ["By their coarse meshes of k-points, the list's energies can be several meV off.", "The lowest orders that were compared lie within 1 meV per magnetic atom of each other, so in this method the crystal would order only below about 10 K, if at all, unless other pairs of spins couple more strongly.", "The magnetic order is undecided, since the lowest states are too close to rank with confidence. One of them has opposed spins and no net moment, and the values are for another.", "This is the lowest state found from seven collinear starts. The list's distances and energies, per Mo, are from rougher runs with fewer k-points, on the structure relaxed from parallel spins. The gap depends on the order: in r²SCAN+U and on the same k-points, another state, with opposed spins and no net moment, has a gap that is 0.27 eV wider. The list leaves out further states, from +0.2 up."]}}